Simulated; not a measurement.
{"property": "capture of carriers at a defect's level", "host": "4H-SiC", "formula": "SiC", "space_group": "P6_3mc", "defect": "P on a site of Si next to an interstitial O", "symbol": "P_Si–O_i", "level": "(0/-1)", "lies_on": "the quasi-cubic site of Si", "method": "Every value is calculated by DFT, and not measured, in our plane-wave PAW DFT code. Each is under its method's name: the screened hybrid HSE06; DD-r²SCAN, which is r²SCAN with a share of 1/ε∞ = 0.151 of unscreened exact exchange; the middle-range hybrid HISS; or plain r²SCAN, whose gap is too narrow. The cell has 160 sites, on r²SCAN's lattice, with a shifted 2×2×2 k-mesh and smooth cutoffs centred on 510 eV (HSE06 and HISS) and 540 eV (DD-r²SCAN and r²SCAN). Each charge's start came from a search of many sites, shapes and spins in r²SCAN and HSE06, on an earlier build. HSE06 relaxed those starts. To find two states that a downhill path joins, one charge's structure is then given the other charge and relaxed. Each method relaxed both states at those spins, and followed each along the line through the minima, with closed shells kept unpolarised. Lower electronic states were searched for at both minima's structures, and not at the other points. The points take a looser SCF tolerance than the default, which moved a test's energy by under 0.2 meV. Where the carrier leaves its orbital on the defect, the difference of the two curves is extended as a straight line. Levels have Kumagai and Oba's correction (Phys. Rev. B 89, 195205), and count from that method's own band edges. The ions beyond the cell are added, as a second vibration that a point charge displaces, to the relaxation energies, Huang–Rhys factors, light, barriers and cross-sections. Cross-sections follow Alkauskas, Yan and Van de Walle (Phys. Rev. B 90, 075202), on each method's anharmonic curves. All take HSE06's electron–phonon coupling with the bands within 26 meV of the edge, uncorrected for the cell's charge, and a point charge's Sommerfeld factor at HSE06's harmonic mean mass. That analysis is by our own code. There is no spin–orbit coupling, dispersion term, vibrational entropy or narrowing of the gap by vibrations.", "lab_check": {"result": "This kind missed most of the marks that were set before it was compared with measurements. Only its levels passed. The figures are HSE06's, mostly for Si, Ge and GaN, and no gate oxide or silicon nitride was checked.", "levels": "Passed in HSE06 and DD-r²SCAN, and missed in the other two. 55 of 57 were found, and missed by 0.13 eV on average (10% of the gap), and by up to 0.67. DD-r²SCAN's missed by 0.13, HISS's by 0.18 and r²SCAN's by 0.28. Differences within a host missed by 0.14 eV, which is 90% of their mean size, though those over 0.2 eV had the right sign in 93% of pairs. The only three in oxides (Ga₂O₃ and ZnO) were all about 0.4 eV too shallow (34 to 71% of their depth). HSE06's gaps of GaN and AlN are 8% too narrow, and the other hybrids' 5 to 16% too wide. Oxides' gaps may be further off.", "relaxation_energies": "Missed. 20 were too large by 0.17 eV on average (53% of the measured mean), as an offset and not a factor, and the other hybrids' were larger still. In GaN about 0.07 eV of that comes from how the measured ones are defined. Changes within a host were good to 28%, and those over 0.1 eV had the right sign in 96% of pairs. Ten phonon energies were 37% too low, largely as they leave out the ions beyond the cell.", "light": "Missed. All 16 energies were too low, by 0.45 eV on average (17%; DD-r²SCAN's missed by 12% and HISS's by 11%) and by up to 1.3 in ZnO, though changes over 0.2 eV within a host all had the right sign. Ten widths in GaN were within 11% on average, but their order was unreliable.", "cross_sections": "Missed badly. 30 of 44 got a value. The 16 that release under three times their relaxation energy were off by a median factor of 10, and by up to 10⁵. The other 14 were off by a median factor of about 6,000, and by up to 10¹⁰ or more, nearly all too low, as were all 7 at attractive centres.", "barriers": "Missed. The cross-sections' own had a value for only 11, which missed by 0.02 eV on average, or as much as their size. Of the 16 classical barriers on the curves, 8 were under 0.1 eV, and the rest were 0.12 to 2.3 eV. So a high barrier or a small cross-section here doesn't show that the real capture is slow."}, "known_error": "A random sample, of 69 levels of 25 defects, was repeated in HSE06 in a cell about twice as large, at one k-point. In gaps over 2 eV the levels moved by 0.3% of the gap on average, the relaxation energies by 1.5% of their mean and the barriers by 5% of theirs. In narrower gaps those were 1.3%, 7% and 27%, the last mostly in a few cases. Cross-sections typically moved under twofold, but at worst by over 10⁵ (in Ge). By the later, fuller set of those repeats, about one in nine distances between the minima, and one in seven Huang–Rhys factors, moved by 10% or more. Searching 26 crossings in all coordinates changed their barriers by about 20% of their mean, and lowered 5 by over 0.1 eV. In a small cell, VASP's HSE06 repeated 172 sums of the two relaxation energies to 0.3% of their mean in the wider gaps, and to 0.5% in the narrower. In one more it ended in another electronic state, and was 55% higher. A barrier that rests on an extended curve is rough. Searching 61 defects again, with three times the random moves, found a lower state at 7 of their 183 stable charges (4%).", "definitions": "Q is the mass-weighted distance along the straight line from the higher charge's minimum (x = 0) to the lower's (x = 1). A charge's relaxation energy is its energy at the other's structure above its own minimum. Its phonon energy is from the cell's curvature along Q about that minimum, and its Huang–Rhys factor counts the phonons in its relaxation. A barrier on the curves is the least classical energy at which the two states meet, with the carrier at its band's edge. Tunnelling or a crossing off the line can make a real activation energy far lower, and a repulsive centre's field adds to it. Marcus's is (released − λ)²/4λ, for the mean relaxation energy λ, where the two are within twofold. A capture is inverted if it releases more than the final charge's relaxation energy. Light's energies are vertical ones, between the level and that band's edge. They're given where they lie in the gap and both charges keep the carrier on the defect, and don't show that it glows. A width is at half height, for a Gaussian. It takes one vibration along the line for all those in the cell, and so is narrower than they would give wherever soft and stiff ones both take part. A cross-section is for direct capture by many phonons alone, into one final structure, and is the coefficient over √(3kT/m), with the density-of-states mass. It leaves out capture through excited or hydrogen-like states, other vibrations, Auger capture and light, so a real one can be far larger. The carrier is taken to be in its band, though many oxides trap holes by themselves. A host's atom between the sites, with an empty site beside it, has sometimes just swung aside by about 1 Å, with its bonds whole. A small v is a vacancy.", "notes_with_values_in_HSE06_unless_they_name_another_method": ["Some of these results are doubtful; see the notes after them."], "band_gap_eV": {"HSE06": 3.14, "DD-r²SCAN": 3.5, "HISS": 3.68, "r²SCAN": 2.61}, "level_above_valence_band_eV": {"HSE06": 0.47, "DD-r²SCAN": 0.64, "HISS": 0.76, "r²SCAN": 0.19}, "distance_between_the_minima_u½Å": {"HSE06": 1.72, "DD-r²SCAN": 2.81, "HISS": 3.25, "r²SCAN": 1.51}, "longest_move_of_an_atom_Å": {"HSE06": 0.29, "DD-r²SCAN": 0.45, "HISS": 0.5, "r²SCAN": 0.24}, "part_of_each_relaxation_energy_from_ions_beyond_the_cell_eV": 0.09, "states": [{"charge": 0, "net_spin_μB": 1, "structure_in_HSE06": "One P lies on a 4-fold site of Si, with 4 C at 1.84 to 1.87 Å and 1 O at 2.08 Å. One O lies between the sites, with 3 Si at 1.72 to 1.91 Å, 1 C at 2.06 Å and 1 P at 2.08 Å. Those two atoms are 2.08 Å apart.", "relaxation_is_a_rough_one_from_an_extended_curve_in": "HSE06, DD-r²SCAN, HISS and r²SCAN", "relaxation_energy_eV": {"HSE06": 0.59, "DD-r²SCAN": 0.96, "HISS": 0.98, "r²SCAN": 0.47}, "phonon_energy_meV": {"HSE06": 44, "DD-r²SCAN": 29, "HISS": 30, "r²SCAN": 39}, "Huang_Rhys_factor": {"HSE06": 12.0, "DD-r²SCAN": 31.0, "HISS": 31.0, "r²SCAN": 10.0}}, {"charge": -1, "net_spin_μB": 0, "structure_in_HSE06": "One P lies on a 4-fold site of Si, with 1 O at 1.76 Å and 4 C at 1.87 to 1.92 Å. One O lies between the sites, with 1 P at 1.76 Å, 3 Si at 1.78 to 1.80 Å and 6 C at 2.26 to 2.33 Å. Those two atoms are 1.76 Å apart.", "relaxation_energy_eV": {"HSE06": 1.19, "DD-r²SCAN": 1.94, "HISS": 2.34, "r²SCAN": 0.94}, "phonon_energy_meV": {"HSE06": 62, "DD-r²SCAN": 63, "HISS": 65, "r²SCAN": 60}, "Huang_Rhys_factor": {"HSE06": 19.0, "DD-r²SCAN": 30.0, "HISS": 35.0, "r²SCAN": 15.0}}], "electron_capture": {"reaction": "P_Si–O_i(0) + e⁻ → P_Si–O_i(-1)", "centre": "neutral", "energy_released_eV": {"HSE06": 2.67, "DD-r²SCAN": 2.87, "HISS": 2.92, "r²SCAN": 2.42}, "barrier_rests_on_an_extended_curve_in": "HSE06 and r²SCAN", "barrier_on_the_curves_eV": {"HISS": 0.06}, "Marcus's_barrier_eV": {"r²SCAN": 1.04}, "emitted_light_eV": {"HSE06": 1.48, "DD-r²SCAN": 0.93, "HISS": 0.58, "r²SCAN": 1.48}, "its_width_at_0_K_eV": {"HSE06": 0.66, "DD-r²SCAN": 0.63, "r²SCAN": 0.63}, "direct_multiphonon_cross_section_at_300_K_cm²": {"HSE06": 2.4e-19, "r²SCAN": 1.5e-19}, "in_HSE06": {"coupling_eV_per_u½Å": 0.046, "coupling_taken_at": "P_Si–O_i(0)", "Sommerfeld_factor_at_300_K": 1.0, "coefficient_at_300_K_cm³_per_s": 4.7e-12, "cross_section_cm²": {"150 K": 6.8e-20, "450 K": 9.5e-19}, "its_activation_energy_near_300_K_eV": 0.08}}, "hole_capture": {"reaction": "P_Si–O_i(-1) + h⁺ → P_Si–O_i(0)", "centre": "attractive", "energy_released_eV": {"HSE06": 0.47, "DD-r²SCAN": 0.64, "HISS": 0.76, "r²SCAN": 0.19}, "barrier_rests_on_an_extended_curve_in": "HSE06, DD-r²SCAN, HISS and r²SCAN", "barrier_on_the_curves_eV": {"HSE06": 0.01, "DD-r²SCAN": 0.04, "HISS": 0.03, "r²SCAN": 0.05}, "Marcus's_barrier_eV": {"r²SCAN": 0.09}, "absorbed_light_that_frees_the_carrier_eV": {"HSE06": 1.66, "DD-r²SCAN": 2.57, "HISS": 3.1, "r²SCAN": 1.13}, "doubts_on_the_cross_section": "A value over 2.6e-14 cm² passes what s-wave scattering allows at 300 K, so it only shows that the capture is very fast.", "direct_multiphonon_cross_section_at_300_K_cm²": {"HSE06": 7.9e-13, "r²SCAN": 1.5e-13}, "in_HSE06": {"coupling_eV_per_u½Å": 0.082, "coupling_taken_at": "P_Si–O_i(0)", "Sommerfeld_factor_at_300_K": 13.0, "coefficient_at_300_K_cm³_per_s": 7.2e-06, "cross_section_cm²": {"150 K": 1.7e-12, "450 K": 4.9e-13}, "its_activation_energy_near_300_K_eV": -0.03}}, "agreement_between_methods": {"the_level_lies": {"in the gap's lower half": "HSE06, DD-r²SCAN, HISS and r²SCAN"}, "the_lower_barrier_on_the_curves_is": {"the hole's": "HSE06, DD-r²SCAN and r²SCAN", "neither, within 0.05 eV or both too high": "HISS"}, "the_electron's_capture_is": {"inverted": "HSE06, DD-r²SCAN, HISS and r²SCAN"}, "the_hole's_capture_is": {"not inverted": "HSE06, DD-r²SCAN, HISS and r²SCAN"}, "range_of_λ_among_the_hybrids_as_percent_of_its_mean": 57}, "atoms_in_HSE06": {"orbital_that_takes_the_carrier": "By Löwdin's projections at x = 0.5 and one k-point, which can make like atoms differ, it has 34% on C5 (mostly p), 20% on O1 (mostly p) and 7% on C1 (mostly p), and 5% on the half of the atoms that is furthest from the defect.", "bonds_and_near_distances_that_change_most_Å_from_0_to_-1": ["P1–O1 2.081 → 1.762", "O1–C5 2.06 → 2.31", "Si1–C5 2.067 → 1.938", "Si3–O1 1.907 → 1.802", "C5–Si2 2.012 → 1.939", "C2–P1 1.846 → 1.917", "Si1–O1 1.716 → 1.785"], "columns": "atom | place at x = 0, in Å from the defect's middle | move to x = 1, in Å | moments at x = 0 and 1, in μB | Bader charges likewise", "nearest_atoms": ["P1 | 0.07 -0.96 -0.39 | 0.03 0.08 0.02 | 0.01 0.00 | 2.24 2.32", "O1 | -0.07 0.96 0.39 | 0.16 -0.19 -0.16 | 0.24 0.00 | -1.56 -1.75", "Si1 | 0.17 0.78 2.08 | -0.07 0.03 -0.07 | 0.04 0.00 | 2.87 2.88", "Si2 | -1.40 1.68 -0.45 | 0.04 -0.03 0.08 | 0.03 0.00 | 2.90 2.89", "C1 | 1.59 -0.14 -1.03 | 0.08 -0.04 -0.07 | 0.04 0.00 | -2.50 -2.52", "C2 | 0.09 -2.70 -1.02 | 0.00 0.01 0.00 | 0.00 0.00 | -2.62 -2.56", "C3 | -1.47 -0.18 -1.10 | -0.02 -0.01 0.00 | 0.00 0.00 | -2.47 -2.51", "C4 | 0.11 -1.09 1.47 | -0.02 -0.01 0.02 | 0.00 0.00 | -2.47 -2.51", "Si3 | 1.53 1.69 -0.35 | 0.02 -0.05 -0.03 | 0.01 0.00 | 2.88 2.89", "C5 | -1.58 1.75 1.55 | 0.04 -0.02 0.00 | 0.35 0.00 | -2.36 -2.83", "C6 | 1.76 1.72 1.57 | -0.03 0.02 -0.01 | 0.00 0.00 | -2.83 -2.83", "C7 | 0.09 2.68 -1.15 | 0.01 -0.01 0.03 | 0.00 0.00 | -2.82 -2.83", "Si4 | -3.02 0.76 2.11 | 0.02 0.04 0.00 | 0.05 0.00 | 2.87 2.87", "C8 | -4.53 1.67 1.46 | -0.01 0.01 0.01 | 0.02 0.00 | -2.85 -2.87"]}, "curves_in_HSE06": {"columns": "x | Q in u½Å | the cell's energy in eV above its own minimum, of P_Si–O_i(0) | of P_Si–O_i(-1). Brackets mark a point that the curve leaves out, as one charge's electrons are changing their state there or before it, and a dash one that wasn't obtained.", "points": ["-1.91 | -3.28 | 2.090 | –", "-1.32 | -2.26 | 1.356 | (4.484)", "-0.88 | -1.52 | 0.613 | (3.437)", "-0.48 | -0.83 | 0.174 | 2.279", "0.00 | 0.00 | 0.000 | 1.105", "0.25 | 0.43 | 0.040 | 0.645", "0.50 | 0.86 | 0.145 | 0.299", "0.75 | 1.29 | 0.286 | 0.078", "1.00 | 1.72 | (0.367) | 0.000", "1.34 | 2.30 | (0.548) | 0.167", "1.63 | 2.80 | – | 0.636", "1.90 | 3.26 | – | 1.443", "2.16 | 3.71 | – | 2.652"]}, "host_crystal": {"primitive_cell_Å": ["3.0779 0.0000 0.0000", "-1.5390 2.6655 0.0000", "0.0000 0.0000 10.0772"], "supercell_matrix": [[0, 4, 0], [2, -1, -1], [-5, -2, 0]], "nearest_image_Å": 12.3, "means_over_directions_in_r²SCAN": {"optical_permittivity": 6.64, "static_permittivity": 10.0, "mean_longitudinal_optical_phonon_meV": 121}, "masses_of_one_band_and_valley_in_HSE06": {"electron": {"density_of_states": 0.35, "harmonic_mean": 0.34}, "hole": {"density_of_states": 1.6, "harmonic_mean": 0.68}}}, "notes_on_the_results": {"notes_with_values_in_HSE06_unless_they_name_another_method": ["This P_Si–O_i(0) lies 1.14 eV above the lowest that was found at that charge, which lies on the hexagonal site of Si. The level between the two charges' lowest states, which needs a change of site, is at 1.61 eV from the valence band's edge.", "P_Si–O_i(0) is never the lowest charge (a negative U), by at least 0.66 eV: +1 and -1 are equal at 2.27 eV from the valence band's edge, though their lowest states and its own aren't all on one kind of site.", "In DD-r²SCAN and HISS an atom ended over 0.25 Å from its start, so the values are for another structure than HSE06's.", "In DD-r²SCAN the curves leave out one or more points at or between the minima, from where the energy or slope breaks from their trend, so barriers beyond that are less sure."]}, "run_times": ["HSE06 relaxation and search for lower electronic states in our DFT code, 4 runs (161 atoms): 26 to 53 s each on one H100.", "HSE06 in our DFT code: both charges' relaxations, the points of both curves, and the searches for lower electronic states (161 atoms): 211 s on one H100.", "HSE06 relaxation of the perfect supercell, and band edges in the primitive cell, in our DFT code (160 atoms): 17 s on one H200.", "HSE06 electron–phonon couplings with the band edges in our DFT code (161 atoms): 159 s on one H100.", "DD-r²SCAN in our DFT code: both charges' relaxations, the points of both curves, and the searches for lower electronic states (161 atoms): 301 s on one H100.", "DD-r²SCAN relaxation of the perfect supercell, and band edges in the primitive cell, in our DFT code (160 atoms): 22 s on one H200.", "HISS in our DFT code: both charges' relaxations, the points of both curves, and the searches for lower electronic states (161 atoms): 278 s on one H100.", "HISS relaxation of the perfect supercell, and band edges in the primitive cell, in our DFT code (160 atoms): 24 s on one H200.", "r²SCAN in our DFT code: both charges' relaxations, the points of both curves, and the searches for lower electronic states (161 atoms): 1,227 s on 32 vCPUs (AMD EPYC 9755).", "r²SCAN relaxation of the perfect supercell, and band edges in the primitive cell, in our DFT code (160 atoms): 27 s on 32 vCPUs (AMD EPYC)."]}